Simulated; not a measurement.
{"formula": "K2Ca3Br8", "space_group": "C2/m", "property": "relaxed structure and formation energy", "method": {"name": "r²SCAN+rVV10", "program": "dft"}, "notes": ["A learned potential took the relaxation's first steps, and DFT finished it. No distortion of lower symmetry was looked for, except any that an order of spins or orbitals brings, so the crystal may be unstable against one.", "The hull is built from a list of measured and predicted phases of these elements, in the same method. Most of those were relaxed by a learned potential and then loosely by DFT, which in a few left the potential's cell as it was.", "A label such as Ca1 counts that element's sites, in the structure's order.", "The formation energy is relative to bcc K, fcc Ca and solid Br₂.", "Our list of phases has no other structure of this formula, so none was compared.", "The gap of a halide in r²SCAN+rVV10 is typically 25 to 35% too narrow, by our tests."], "values": {"formation_energy_eV_per_atom": -2.201, "energy_above_hull_meV_per_atom": 25, "cohesive_energy_eV_per_atom": 3.77, "band_gap_eV": 5.21, "gap_is_direct": false, "least_direct_gap_eV": 5.31, "density_g_per_cm3": 3.0, "volume_Å3_per_atom": 35.72, "magnetic_order": "none", "dimensions_of_bonding": 3, "is_polar": false, "nearest_neighbours_Å": {"Ca–Br": 2.85, "K–Br": 3.22}, "neighbours": {"K": "6 Br (3 at 3.22, 2 at 3.31 and 1 at 3.34 Å) [KBr₆ trigonal prism]", "Ca1": "6 Br (4 at 2.86 and 2 at 2.91 Å) [CaBr₆ octahedron, angles 86 to 94°]", "Ca2": "6 Br (2 at 2.85, 2 at 2.88 and 2 at 2.97 Å) [CaBr₆ octahedron, angles 84 to 97°]", "Br1": "3 Ca (1 at 2.91 and 2 at 2.97 Å) and 1 K at 3.34 Å", "Br2": "2 Ca at 2.85 Å (92° apart) and 1 K at 3.22 Å", "Br3": "2 Ca at 2.86 and 2.88 Å (96° apart) and 2 K at 3.22 and 3.31 Å"}, "lowest_mixture_of_other_formulas": [{"formula": "KCaBr3", "space_group": "Cmcm", "share_of_atoms": 0.769, "formation_energy_eV_per_atom": -2.205, "structure_is_from": "the Materials Project"}, {"formula": "CaBr2", "space_group": "R-3m", "share_of_atoms": 0.231, "formation_energy_eV_per_atom": -2.298, "structure_is_from": "Alexandria"}], "energy_above_that_mixture_meV_per_atom": 25}, "structure": {"cell": {"a": 15.746, "b": 8.516, "c": 7.31, "beta": 108.66}, "sites": [["K", "4i", 0.2653, 0, 0.8375], ["Ca", "2a", 0, 0, 0], ["Ca", "4h", 0, 0.2598, 0.5], ["Br", "4i", 0.1054, 0, 0.408], ["Br", "4i", 0.3842, 0, 0.5518], ["Br", "8j", 0.1084, 0.2329, 0.8993]], "relaxed_in": "r²SCAN+rVV10", "before_relaxation": {"source": "a calculated one from the Open Quantum Materials Database", "space_group": "C2/m", "cell": {"a": 16.063, "b": 8.705, "c": 7.448, "beta": 108.71}, "sites": [["K", "4i", 0.2689, 0, 0.8405], ["Ca", "2a", 0, 0, 0], ["Ca", "4h", 0, 0.2585, 0.5], ["Br", "4i", 0.1031, 0, 0.406], ["Br", "4i", 0.3885, 0, 0.555], ["Br", "8j", 0.1078, 0.2279, 0.895]]}}, "notes_on_the_results": {"notes": ["Through its 6 Br, each Ca shares edges with 4 Ca. That count leaves out K.", "The CaBr₂ in the mixture lies 7 meV per atom below a measured form, which is in space group Pnnm (COD 4031227).", "The relaxed crystal is itself among the listed phases, one from OQMD.", "No moments survive from a start with parallel spins.", "The band gap is indirect, from the zone-boundary point k = (0.5, 0.5, −0.5) to Γ. The least direct gap lies at Γ. Here k is in the reciprocal axes of the conventional cell."], "on_the_method": {"known_error": "On compounds with a large volume per atom in our tests, it missed measured formation enthalpies by 0.06 eV per atom and volumes by 1.7% on average. Its competing phases and elements may have used any of our builds. Put on one zero, their energies agreed within 0.13 meV per atom in nine of ten, but about one magnetic run in fifty ended in another state."}}, "run_times": {"relaxation_and_ground_state": ["The learned potential PET-MAD, first guess at the structure, which DFT may not use (13 atoms): 16 s on 4 vCPUs (Intel Xeon).", "r²SCAN+rVV10 single point (13 atoms, 24 k-points, spin-polarised): 15 s on 4 vCPUs (Intel Xeon).", "r²SCAN+rVV10 relaxation, 2 runs (13 atoms): 8 s (24 k-points, 6 steps) and 14 s (100 k-points, 2 steps) on 16 vCPUs.", "r²SCAN+rVV10 single point with band energies, 3 runs (13 atoms, 24 k-points): from 5 s (bands at 17 k-points) to 11 s (bands at 77 k-points) on 16 vCPUs (AMD EPYC), summing to 24 s.", "Together these used 14 vCPU-minutes."]}}